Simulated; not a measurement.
{"formula": "Cs4AgAuI2", "space_group": "P2/m", "property": "Mössbauer parameters", "of": {"nucleus": "197Au"}, "method": {"name": "r²SCAN+rVV10", "program": "dft", "known_error": "Those of linear gold(I) were 11 to 38% too small, and those of square-planar gold(III) up to 1.9 mm/s off, most of all where the measured one is near zero."}, "notes": ["Spin–orbit coupling is left out, which can move the gradients at and beside Au and I. In our tests it moved some heavy elements' by next to nothing, and Bi's in Bi₂Se₃ by over half.", "Where the asymmetry is near 1, the signs and Vzz's axis say little.", "The line was fitted to shifts from −1.47 to +2.45 mm/s, so one outside that range may be further off.", "The remaining notes are on the crystal's structure and ground state.", "r²SCAN+rVV10 puts Cu's and Ag's filled d levels too high, so such a compound's gap is typically 0.6 to 1.1 eV too narrow, and can close."], "structure": {"cell": {"a": 9.143, "b": 5.281, "c": 9.232, "beta": 109.27}, "sites": [["Cs", "2m", 0.2593, 0, 0.7644], ["Cs", "2n", 0.2512, 0.5, 0.2391], ["Ag", "1a", 0, 0, 0], ["Au", "1e", 0.5, 0.5, 0], ["I", "1f", 0, 0.5, 0.5], ["I", "1g", 0.5, 0, 0.5]], "relaxed_in": "r²SCAN+rVV10", "starting_structure": "a calculated one from the Alexandria database"}, "values": {"sites": {"Au": {"isomer_shift_mm_per_s": null, "quadrupole_splitting_mm_per_s": 0.06, "Vzz_1e21_V_per_m2": 0.5, "asymmetry": 0.95, "Vzz_axis": "along b"}}}, "ground_state": {"method": "r²SCAN+rVV10", "program": "dft", "energy_above_hull_meV_per_atom": 119, "magnetic_order": "none"}, "notes_on_the_results": {"notes": ["The parameters are for atoms at rest. Velocities are for the γ ray of 77.3 keV. The splitting has the sign of eQVzz, for the ground level's tabulated quadrupole moment Q of +547 mb (Stone, IAEA, INDC(NDS)-0833, 2021).", "At Au the isomer shift comes out as +8.46 mm/s.", "By Löwdin's projections in the DFT code, Au's d orbitals hold 9.84 electrons, and dxy + dx²−y² − (dxz + dyz)/2 − dz² is 0.00, with z along the axis of Vzz. These counts move charge from anions to cations, so they compare only between sites with like neighbours, and to about 0.03 electron. A positive imbalance makes Vzz more positive, but uneven p orbitals, which aren't counted, often outweigh it.", "The isomer shift is against a source in Pt, from the density at the nucleus by a straight line that is fitted to the measured shifts of 12 sites. It misses those by nearly a fifth of their range, so the shift isn't given as a value."]}, "run_times": {"this_property": ["r²SCAN+rVV10 single point with electric field gradients (8 atoms, 96 k-points): 31 s on 4 vCPUs (Intel Xeon).", "r²SCAN+rVV10 single point (8 atoms, 96 k-points): 32 s on 4 vCPUs (Intel Xeon).", "Together these used 4.2 vCPU-minutes."]}}